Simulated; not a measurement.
{"material": "ZrO2 with Zn on 3.12% of the cation sites and compensating vacancies on 1.56% of the O sites, stress-free", "wanted": "its permittivity, stiffness and piezoelectric constants", "series": ["ZrO2 with 1 X on cation sites and 1 anion vacancy, in a cell of 32 formula units, stress-free: the element X changes", "ZrO2 with n Zn on cation sites and n anion vacancies, in a cell of 32 formula units, stress-free: the number n changes"], "method": "Plane-wave PAW DFT in our DFT code, at 0 K, in a neutral periodic cell of 32 formula units, Zr31ZnO63, with a smooth cutoff centred at 570 eV (510 in HSE06). Structures were searched with the learned potential PET-MAD, and relaxed on the forces of r²SCAN+rVV10. The cations are in one fixed quasi-random arrangement. Vacancies and guest anions are on the lowest sites that a search of each stress-free phase found. The search for the tetragonal phase leans against forms in which Hf and Zr lose their eighth bond, so such a form can lie lower. The cell's edges are relaxed and its angles held, but for the monoclinic one. Values in r²SCAN, PBEsol, LDA and HSE06 are each relaxed again in that functional, on its own lattice. Gaps are between the last filled and the first empty level on four k-points that include Γ, after a search for lower electronic states. Optical permittivities and Born charges are by perturbation theory, on k-points that our DFT code refines. The ions' harmonic response, the stiffness and the Berry phases are by finite differences on the k-point (¼, ¼, ¼), and in HSE06 on those four points.", "definitions": "Permittivities are relative and at fixed strain, stiffnesses are at fixed field, and piezoelectric constants are the proper ones. All are those of one domain, with no part from moving walls, hopping defects or a change of phase. Axes 1, 2 and 3 are x, y and z, which lie along or near each cell's a, b and c. In the polar phase a is the long axis, and c points along the polarisation as counted from the fluorite structure. The tetragonal phase has a cell like the fluorite's, and its fourfold axis is that of its largest shift, which is usually a. d33f is along c, with the plane across it clamped. A mean is a third of the trace. The effective polar frequency is that at which one vibration with all the Born charges' strength would give the ions' part of the permittivity. The shifts are means along axis 3, for a field or a strain along it, and linearity is tested only there. Coordinations are Hoppe's effective ones.", "known_errors": ["Mean errors of r²SCAN+rVV10 against measurements at room temperature, with marks that were set beforehand: monoclinic and polar fluorites' static permittivity, 17% on 4 values (mark 25%); bulk yttria-stabilised zirconia's static permittivity, 21% on 4 values (mark 20%) and 44% on 1 change with doping, which misses; doped tetragonal and cubic films' static permittivity, 41% on 6 values (mark 25%), which misses; yttria-stabilised zirconia's optical permittivity, 9% on 1 value (mark 10%).", "For HfO2 and its alloys alone, the sizes were off by these amounts: static permittivity −31 to +145% (8 values).", "For ZrO2 and its alloys alone, the sizes were off by these amounts: static permittivity −11 to +27% (6 values); optical permittivity +9% (1 value).", "Laboratories differ by up to about half on these permittivities. Stiffnesses, piezoelectric constants, strained films and uncompensated vacancies weren't checked against measurements.", "Against denser k-meshes, in one or two doped cells, the semilocal permittivities, stiffnesses and e33 moved by 0.2% at most, and the shears' e by under 2%, but the one k-point splits tetragonal HfO2's two equal principal values by up to 6%.", "In 16 polar cells VASP, along our DFT code's patterns of shifts, differed on average by 2.9% in the ions' part of ε33, 3.7% in e33 and 0.6% in C33.", "In 3 doped hafnias, the standard deviation between two or three quasi-random arrangements was 0 to 2% in the monoclinic phase's mean static permittivity, 1 to 5% in the polar one's, 18 to 39% in the tetragonal one's and 7 to 43% in e33.", "In 5 doped zirconias, the standard deviation between two or three quasi-random arrangements was 0 to 1% in the monoclinic phase's mean static permittivity, 1 to 10% in the polar one's, 2 to 7% in the tetragonal one's and 3 to 32% in e33."], "phases": {"polar orthorhombic (Pca2₁)": {"mean_static_permittivity": {"r²SCAN+rVV10": 25.1, "r²SCAN": 25.8, "PBEsol": 26.4, "LDA": 24.7, "HSE06": 24.8}, "static_permittivity_11_22_33": {"r²SCAN+rVV10": [21.1, 26.4, 27.8], "r²SCAN": [21.5, 27.4, 28.5], "PBEsol": [22.3, 28.3, 28.5], "LDA": [21.0, 26.4, 26.9], "HSE06": [20.7, 26.3, 27.3]}, "mean_optical_permittivity": {"r²SCAN+rVV10": 5.01, "r²SCAN": 4.98, "PBEsol": 5.46, "LDA": 5.45, "HSE06": 4.63}, "e33_C_per_m2": {"r²SCAN+rVV10": -1.52, "r²SCAN": -1.32, "PBEsol": -1.42, "LDA": -1.67, "HSE06": -1.23}, "e31_C_per_m2": {"r²SCAN+rVV10": -1.62, "r²SCAN": -1.86, "PBEsol": -1.51, "LDA": -1.14, "HSE06": -1.91}, "e32_C_per_m2": {"r²SCAN+rVV10": -1.93, "r²SCAN": -1.89, "PBEsol": -1.81, "LDA": -1.77, "HSE06": -1.78}, "e15_C_per_m2": {"r²SCAN+rVV10": -0.22, "r²SCAN": -0.26, "PBEsol": -0.22, "LDA": -0.14, "HSE06": -0.28}, "e24_C_per_m2": {"r²SCAN+rVV10": 0.68, "r²SCAN": 0.69, "PBEsol": 0.73, "LDA": 0.74, "HSE06": 0.61}, "d33_pm_per_V": {"r²SCAN+rVV10": -2.2, "r²SCAN": -1.4, "PBEsol": -2.0, "LDA": -3.1, "HSE06": -1.1}, "d31_pm_per_V": {"r²SCAN+rVV10": -2.6, "r²SCAN": -4.0, "PBEsol": -2.5, "LDA": -0.7, "HSE06": -4.4}, "d32_pm_per_V": {"r²SCAN+rVV10": -3.6, "r²SCAN": -3.3, "PBEsol": -3.5, "LDA": -3.4, "HSE06": -2.8}, "d15_pm_per_V": {"r²SCAN+rVV10": -2.8, "r²SCAN": -3.6, "PBEsol": -2.9, "LDA": -1.8, "HSE06": -3.9}, "d24_pm_per_V": {"r²SCAN+rVV10": 8.6, "r²SCAN": 8.8, "PBEsol": 9.8, "LDA": 9.4, "HSE06": 7.4}, "d33f_pm_per_V": {"r²SCAN+rVV10": -4.11, "r²SCAN": -3.52, "PBEsol": -3.97, "LDA": -4.52, "HSE06": -3.17}, "C11_C22_C33_GPa": {"r²SCAN+rVV10": [351, 370, 370], "r²SCAN": [331, 370, 374], "PBEsol": [340, 358, 358], "LDA": [374, 376, 370], "HSE06": [329, 386, 389]}, "C23_C13_C12_GPa": {"r²SCAN+rVV10": [123, 106, 136], "r²SCAN": [124, 99, 126], "PBEsol": [123, 108, 134], "LDA": [130, 123, 154], "HSE06": [128, 97, 125]}, "C44_C55_C66_GPa": {"r²SCAN+rVV10": [80, 79, 114], "r²SCAN": [78, 74, 109], "PBEsol": [74, 75, 108], "LDA": [79, 82, 117], "HSE06": [82, 73, 110]}, "Hill_bulk_and_shear_moduli_GPa": {"r²SCAN+rVV10": [202, 101], "r²SCAN": [196, 98], "PBEsol": [198, 95], "LDA": [214, 101], "HSE06": [199, 101]}, "gap_eV": {"r²SCAN+rVV10": 3.86, "r²SCAN": 3.93, "PBEsol": 3.48, "LDA": 3.44, "HSE06": 5.11}, "lattice_constants_A": {"r²SCAN+rVV10": [5.264, 5.058, 5.095], "r²SCAN": [5.28, 5.07, 5.109], "PBEsol": [5.251, 5.049, 5.083], "LDA": [5.206, 5.014, 5.043], "HSE06": [5.263, 5.056, 5.094]}, "what_explains_them_in_r²SCAN+rVV10": {"volume_per_cation_site_A3": 33.91, "density_g_per_cm3": 5.97, "by_element": {"Zn": {"coordination": 5.0, "bond_A": 2.086, "bader_charge_e": 1.37, "mean_born_charge_e": 2.42, "shift_against_O_pm_per_MV_per_cm": 1.32, "shift_against_O_pm_per_percent_of_strain": -2.53}, "Zr": {"coordination": 6.7, "bond_A": 2.142, "bader_charge_e": 2.69, "mean_born_charge_e": 5.35, "shift_against_O_pm_per_MV_per_cm": 0.95, "shift_against_O_pm_per_percent_of_strain": -1.11}, "O": {"coordination": 3.4, "bond_A": 2.14, "bader_charge_e": -1.34, "mean_born_charge_e": -2.67}}, "largest_shear_stress_that_the_held_shape_leaves_GPa": 0.6, "anions'_mean_polar_shift_A": 0.272, "vacancies'_and_guest_anions'_sites": [{"what": "anion vacancy", "bonded_sites": ["Zn", "Zr", "Zr"], "nearest_dopant_A": 2.0}], "effective_polar_frequency_per_cm": 302, "ions'_part_of_the_permittivity_33": {"linear": 22.8, "between fields of ±1 MV/cm": 22.9}, "with_the_ions_clamped": {"e33_C_per_m2": 0.62, "C33_GPa": 416}, "ions'_part_of_e33_C_per_m2": {"linear": -2.14, "between strains of ±0.5%": -2.14}}}, "tetragonal (P4₂/nmc)": {"mean_static_permittivity": {"r²SCAN+rVV10": 46.2, "r²SCAN": 53.4, "PBEsol": 49.5, "LDA": 38.9, "HSE06": 50.8}, "static_permittivity's_principal_values": {"r²SCAN+rVV10": [19.1, 58.3, 61.4], "r²SCAN": [18.9, 68.1, 73.3], "PBEsol": [20.5, 62.7, 65.2], "LDA": [21.2, 46.6, 49.0], "HSE06": [19.2, 64.4, 69.0]}, "mean_optical_permittivity": {"r²SCAN+rVV10": 5.06, "r²SCAN": 5.02, "PBEsol": 5.53, "LDA": 5.54, "HSE06": 4.69}, "Hill_bulk_and_shear_moduli_GPa": {"r²SCAN+rVV10": [182, 70]}, "gap_eV": {"r²SCAN+rVV10": 4.38, "r²SCAN": 4.42, "PBEsol": 3.94, "LDA": 3.88, "HSE06": 5.6}, "lattice_constants_A": {"r²SCAN+rVV10": [5.192, 5.083, 5.083], "r²SCAN": [5.217, 5.095, 5.095], "PBEsol": [5.171, 5.072, 5.072], "LDA": [5.103, 5.033, 5.033], "HSE06": [5.194, 5.078, 5.078]}, "share_of_Hf_and_Zr_with_eight_bonds_of_those_that_vacancies_allow": {"r²SCAN+rVV10": 1.0, "r²SCAN": 1.0, "PBEsol": 1.0, "LDA": 1.0, "HSE06": 1.0}, "what_explains_them_in_r²SCAN+rVV10": {"volume_per_cation_site_A3": 33.54, "density_g_per_cm3": 6.036, "by_element": {"Zn": {"coordination": 3.7, "bond_A": 1.976, "bader_charge_e": 1.36, "mean_born_charge_e": 2.35, "shift_against_O_pm_per_MV_per_cm": 2.57}, "Zr": {"coordination": 6.7, "bond_A": 2.153, "bader_charge_e": 2.69, "mean_born_charge_e": 5.42, "shift_against_O_pm_per_MV_per_cm": 2.19}, "O": {"coordination": 3.3, "bond_A": 2.149, "bader_charge_e": -1.35, "mean_born_charge_e": -2.7}}, "anions'_mean_tetragonal_shift_along_a_b_c_A": [0.26, 0.02, 0.02], "vacancies'_and_guest_anions'_sites": [{"what": "anion vacancy", "bonded_sites": ["Zn", "Zr", "Zr", "Zr"], "nearest_dopant_A": 2.1}], "effective_polar_frequency_per_cm": 213, "ions'_part_of_the_permittivity_33": {"linear": 54.6, "between fields of ±1 MV/cm": 54.6}}}, "monoclinic (P2₁/c)": {"mean_static_permittivity": {"r²SCAN+rVV10": 19.6, "r²SCAN": 20.0, "PBEsol": 20.5, "LDA": 19.3, "HSE06": 19.2}, "static_permittivity's_principal_values": {"r²SCAN+rVV10": [16.2, 20.6, 21.9], "r²SCAN": [16.7, 20.9, 22.3], "PBEsol": [17.0, 21.4, 23.0], "LDA": [16.0, 20.2, 21.8], "HSE06": [16.4, 19.9, 21.2]}, "mean_optical_permittivity": {"r²SCAN+rVV10": 4.84, "r²SCAN": 4.81, "PBEsol": 5.25, "LDA": 5.25, "HSE06": 4.47}, "Hill_bulk_and_shear_moduli_GPa": {"r²SCAN+rVV10": [174, 88]}, "gap_eV": {"r²SCAN+rVV10": 4.16, "r²SCAN": 4.17, "PBEsol": 3.61, "LDA": 3.62, "HSE06": 5.32}, "lattice_constants_A": {"r²SCAN+rVV10": [5.298, 5.135, 5.218], "r²SCAN": [5.331, 5.158, 5.215], "PBEsol": [5.299, 5.133, 5.2], "LDA": [5.245, 5.09, 5.17], "HSE06": [5.322, 5.153, 5.191]}, "what_explains_them_in_r²SCAN+rVV10": {"angles_deg": [90.0, 90.0, 99.3], "volume_per_cation_site_A3": 35.02, "density_g_per_cm3": 5.781, "by_element": {"Zn": {"coordination": 5.5, "bond_A": 2.119, "bader_charge_e": 1.37, "mean_born_charge_e": 2.48, "shift_against_O_pm_per_MV_per_cm": 0.8}, "Zr": {"coordination": 6.6, "bond_A": 2.138, "bader_charge_e": 2.68, "mean_born_charge_e": 5.28, "shift_against_O_pm_per_MV_per_cm": 0.57}, "O": {"coordination": 3.4, "bond_A": 2.139, "bader_charge_e": -1.34, "mean_born_charge_e": -2.64}}, "largest_shear_stress_that_the_held_shape_leaves_GPa": 0.5, "vacancies'_and_guest_anions'_sites": [{"what": "anion vacancy", "bonded_sites": ["Zn", "Zr", "Zr"], "nearest_dopant_A": 2.1}], "effective_polar_frequency_per_cm": 346, "ions'_part_of_the_permittivity_33": {"linear": 15.6, "between fields of ±1 MV/cm": 15.6}}}}, "changes": {"from": "ZrO2, stress-free", "the polar phase's mean static permittivity": {"r²SCAN+rVV10": 0.1, "r²SCAN": 0.0, "PBEsol": 0.0, "LDA": 0.2, "HSE06": 0.0, "methods_agree_on_the_sign": "too close to tell"}, "the polar phase's e33, in C/m²": {"r²SCAN+rVV10": 0.14, "r²SCAN": 0.16, "PBEsol": 0.14, "LDA": 0.11, "HSE06": 0.18, "methods_agree_on_the_sign": "yes"}, "the polar phase's d33 with its plane clamped, in pm/V": {"r²SCAN+rVV10": 0.32, "r²SCAN": 0.38, "PBEsol": 0.32, "LDA": 0.24, "HSE06": 0.39, "methods_agree_on_the_sign": "yes"}, "the tetragonal phase's mean static permittivity": {"r²SCAN+rVV10": -2.5, "r²SCAN": -3.4, "PBEsol": -2.0, "LDA": -1.3, "HSE06": -1.5, "methods_agree_on_the_sign": "yes"}, "the monoclinic phase's mean static permittivity": {"r²SCAN+rVV10": -0.2, "r²SCAN": -0.1, "PBEsol": -0.1, "LDA": -0.2, "HSE06": 0.0, "methods_agree_on_the_sign": "too close to tell"}}, "r²SCAN+rVV10_structure_of_the_polar_phase": {"cell_A": [[10.527, 0.0, 0.0], [0.0, 10.117, 0.0], [0.0, 0.0, 10.189]], "fractional_positions": {"Zn": "0.9664 0.9777 0.9793", "Zr": "0.9838 0.9916 0.5036; 0.0133 0.7610 0.7547; 0.0149 0.7612 0.2493; 0.9857 0.4877 0.9990; 0.9838 0.4960 0.5035; 0.0149 0.2572 0.7484; 0.0101 0.2647 0.2658; 0.7654 0.9909 0.7490; 0.7725 0.9907 0.2455; 0.7356 0.7582 0.0019; 0.7346 0.7598 0.4999; 0.7657 0.4905 0.7519; 0.7658 0.4935 0.2490; 0.7384 0.2534 0.0019; 0.7334 0.2573 0.4999; 0.4841 0.9897 0.0013; 0.4834 0.9903 0.5012; 0.5152 0.7584 0.7501; 0.5160 0.7603 0.2524; 0.4903 0.4946 0.9991; 0.4843 0.4920 0.4985; 0.5176 0.2584 0.7489; 0.5174 0.2572 0.2503; 0.2613 0.9894 0.7559; 0.2630 0.9894 0.2532; 0.2320 0.7605 0.0033; 0.2329 0.7593 0.5024; 0.2643 0.4965 0.7479; 0.2650 0.4926 0.2461; 0.2524 0.2620 0.9890; 0.2366 0.2581 0.4995", "O": "0.8588 0.8487 0.8678; 0.8832 0.8542 0.6226; 0.8666 0.8582 0.3745; 0.8793 0.8454 0.1249; 0.9344 0.5869 0.8212; 0.8156 0.5911 0.5718; 0.9324 0.5912 0.3223; 0.8157 0.5847 0.0668; 0.8680 0.3513 0.8759; 0.8835 0.3564 0.6248; 0.8654 0.3578 0.3773; 0.8895 0.3543 0.1276; 0.9326 0.0882 0.8034; 0.8132 0.0884 0.5655; 0.9356 0.0912 0.3228; 0.8384 0.0953 0.0716; 0.6127 0.8933 0.8755; 0.6327 0.8934 0.6246; 0.6163 0.8948 0.3750; 0.6347 0.8961 0.1244; 0.6806 0.6564 0.8207; 0.5655 0.6605 0.5681; 0.6831 0.6596 0.3200; 0.5670 0.6603 0.0731; 0.6182 0.3922 0.8745; 0.6342 0.3939 0.6243; 0.6155 0.3935 0.3742; 0.6387 0.3912 0.1240; 0.6817 0.1569 0.8228; 0.5662 0.1588 0.5709; 0.6860 0.1600 0.3168; 0.5694 0.1559 0.0715; 0.3641 0.8568 0.8769; 0.3819 0.8572 0.6274; 0.3662 0.8550 0.3770; 0.3859 0.8569 0.1261; 0.4330 0.5922 0.8203; 0.3172 0.5915 0.5702; 0.4319 0.5894 0.3174; 0.3156 0.5860 0.0677; 0.3711 0.3608 0.8694; 0.3850 0.3563 0.6222; 0.3640 0.3567 0.3708; 0.3916 0.3569 0.1203; 0.4273 0.0966 0.8276; 0.3151 0.0911 0.5743; 0.4323 0.0914 0.3228; 0.3064 0.0909 0.0725; 0.1125 0.8930 0.8821; 0.1320 0.8951 0.6293; 0.1156 0.8934 0.3799; 0.1392 0.8856 0.1335; 0.1822 0.6617 0.8213; 0.0672 0.6603 0.5744; 0.1840 0.6571 0.3240; 0.0713 0.6468 0.0781; 0.1207 0.3947 0.8749; 0.1355 0.3938 0.6239; 0.1150 0.3978 0.3752; 0.1344 0.3587 0.1222; 0.1781 0.1577 0.8287; 0.0662 0.1630 0.5660; 0.1791 0.1589 0.3177"}}, "run_times": ["one phase's search with PET-MAD, and its r²SCAN+rVV10 relaxations in our DFT code, 6 runs (95 atoms): 318 to 1,210 s each on 8 vCPUs (AMD EPYC).", "r²SCAN+rVV10 relaxations and responses to fields and strains, for 3 phases, in our DFT code (95 atoms): 3,187 s on 16 vCPUs (AMD EPYC).", "the phases relaxed again in r²SCAN, in our DFT code, with steps from PET-MAD (95 atoms): 172 s on 8 vCPUs (AMD EPYC).", "r²SCAN relaxations and responses to fields and strains, for 3 phases, in our DFT code (95 atoms): 2,072 s on 16 vCPUs (AMD EPYC).", "the phases relaxed again in PBEsol, in our DFT code, with steps from PET-MAD (95 atoms): 122 s on 8 vCPUs (AMD EPYC).", "PBEsol relaxations and responses to fields and strains, for 3 phases, in our DFT code (95 atoms): 1,074 s on 16 vCPUs (AMD EPYC).", "the phases relaxed again in LDA, in our DFT code, with steps from PET-MAD (95 atoms): 152 s on 8 vCPUs (AMD EPYC).", "LDA relaxations and responses to fields and strains, for 3 phases, in our DFT code (95 atoms): 911 s on 16 vCPUs (AMD EPYC).", "HSE06 relaxations and responses to fields and strains, for 3 phases, in our DFT code (95 atoms): 314 s on one H200."]}